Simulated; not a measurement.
{"formula": "FeNi2Pt6", "space_group": "P4_2/mnm", "property": "plasma frequency and Fermi velocity", "method": {"name": "r²SCAN", "program": "The DFT code and BoltzTraP2 26.3.1", "known_error": "In our tests on 28 metals, its plasma frequencies missed the measured ones by 13% in the median and were mostly too high, most of all in the magnets Fe and FeSn, at 1.7 and 2.6 times the measured."}, "notes": ["BoltzTraP2 interpolated the bands from 1377 irreducible k-points. The sums over the Fermi surface are at 300 K, without spin–orbit coupling. The plasma frequency is Drude's, unscreened. All electrons are taken to have one mean free path λ, which isn't calculated. Correlations that make electrons heavier are left out.", "These are the figures of the magnetic order that is given, and can change much with that order.", "The remaining notes are on the crystal's structure and ground state.", "r²SCAN puts the magnetic metals Cr, Fe and Co too low in energy beside many of their compounds, so one that has been made can seem unstable, most of all where that element is among its competing phases.", "r²SCAN can give a metal moments that are too large, or that the real one lacks, and can choose the wrong order."], "caution": "The crystal's structure or ground state is in some doubt; see the notes after the results.", "structure": {"cell": {"a": 8.076, "c": 3.877}, "sites": [["Fe", "2a", 0, 0, 0], ["Ni", "4f", 0.3292, 0.3292, 0], ["Pt", "4g", 0.3471, 0.6529, 0], ["Pt", "8i", 0.0046, 0.6754, 0]], "relaxed_in": "r²SCAN", "starting_structure": "a calculated one from the Alexandria database"}, "values": {"plasma_frequency_eV": 4.64, "rms_fermi_velocity_1e5_m_per_s": 4.46, "resistivity_times_mean_free_path_1e-16_ohm_m2": 11.3, "lowest_plasma_frequency_eV": 4.46, "highest_plasma_frequency_eV": 4.73, "resistivity_times_mean_free_path_along_best_axis_1e-16_ohm_m2": 11.0, "resistivity_times_mean_free_path_along_worst_axis_1e-16_ohm_m2": 11.5, "spin_polarisation_of_current_percent": -2}, "ground_state": {"method": "r²SCAN", "program": "dft", "energy_above_hull_meV_per_atom": 12, "magnetic_order": "ferromagnetic"}, "notes_on_the_results": {"notes": ["The plasma frequency is 4.73 eV in the ab plane and 4.46 along c, with a root mean square of 4.64.", "The resistivity times λ is 11.5 × 10⁻¹⁶ Ω m² in the ab plane and 11.0 along c, with a harmonic mean of 11.3.", "The mean plasma frequency is 3.26 eV for the majority spin and 3.31 eV for the minority spin, which add in squares. In these sums the two spins have 0.19 and 0.39 states per eV and atom, with root-mean-square velocities of 5.43 and 3.89 × 10⁵ m/s. With one relaxation time, the current's spin polarisation is 2%, in favour of the minority spin.", "The remaining notes are on the crystal's structure and ground state.", "The crystal lies 12 meV per atom above another structure of this formula, one built by analogy with a form of FeNi₂Pd₆, in space group Fmmm."]}, "run_times": {"this_property": ["r²SCAN single point with band energies, 20 runs (18 atoms, 350 k-points, spin-polarised): from 31 s (bands at 187 k-points) to 2.5 min (bands at 229 k-points) on 16 vCPUs, summing to 27 min.", "BoltzTraP2, band interpolation and Boltzmann transport, 5 runs (18 atoms, 26 bands): from 13 s (96 irreducible k-points) to 38 s (1,377 irreducible k-points) on 4 vCPUs (AMD EPYC), summing to 1.8 min.", "Together these used 7.4 vCPU-hours."]}}